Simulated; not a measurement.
{"formula": "Ba2CaIn3Sn4", "space_group": "P-4m2", "property": "plasma frequency and Fermi velocity", "method": {"name": "r²SCAN", "program": "The DFT code and BoltzTraP2 26.3.1", "known_error": "In our tests on 28 metals, its plasma frequencies missed the measured ones by 13% in the median and were mostly too high, most of all in the magnets Fe and FeSn, at 1.7 and 2.6 times the measured."}, "notes": ["BoltzTraP2 interpolated the bands from 1050 irreducible k-points. The sums over the Fermi surface are at 300 K, without spin–orbit coupling. The plasma frequency is Drude's, unscreened. All electrons are taken to have one mean free path λ, which isn't calculated. Correlations that make electrons heavier are left out."], "values": {"plasma_frequency_eV": 3.63, "rms_fermi_velocity_1e5_m_per_s": 5.74, "resistivity_times_mean_free_path_1e-16_ohm_m2": 23.5, "lowest_plasma_frequency_eV": 3.45, "highest_plasma_frequency_eV": 3.71, "resistivity_times_mean_free_path_along_best_axis_1e-16_ohm_m2": 21.5, "resistivity_times_mean_free_path_along_worst_axis_1e-16_ohm_m2": 24.6}, "structure": {"cell": {"a": 5.019, "c": 12.924}, "sites": [["Ba", "2g", 0, 0.5, 0.2635], ["Ca", "1a", 0, 0, 0], ["In", "1b", 0.5, 0.5, 0], ["In", "2g", 0, 0.5, 0.6287], ["Sn", "1c", 0.5, 0.5, 0.5], ["Sn", "1d", 0, 0, 0.5], ["Sn", "2g", 0, 0.5, 0.8546]], "relaxed_in": "r²SCAN", "starting_structure": "a calculated one from the Alexandria database"}, "ground_state": {"method": "r²SCAN", "program": "dft", "energy_above_hull_meV_per_atom": 89, "magnetic_order": "none"}, "notes_on_the_results": {"notes": ["The plasma frequency is 3.71 eV in the ab plane and 3.45 along c, with a root mean square of 3.63. On their own k-mesh, these sums have 0.50 states per eV and atom at the Fermi level.", "The resistivity times λ is 24.6 × 10⁻¹⁶ Ω m² in the ab plane and 21.5 along c, with a harmonic mean of 23.5."]}, "run_times": {"this_property": ["r²SCAN single point with band energies (10 atoms, 128 k-points, bands at 40 k-points): 37 s on 4 vCPUs (Intel Xeon).", "r²SCAN single point with band energies, 6 runs (10 atoms, 128 k-points): from 18 s (bands at 84 k-points) to 51 s (bands at 1,050 k-points) on 16 vCPUs (AMD EPYC), summing to 3.5 min.", "BoltzTraP2, band interpolation and Boltzmann transport, 4 runs (10 atoms, 5 bands): from 3 s (40 irreducible k-points) to 11 s (1,050 irreducible k-points) on 4 vCPUs (AMD EPYC), summing to 24 s.", "Together these used 59 vCPU-minutes."]}}